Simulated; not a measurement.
{"formula": "Zr3RhAl3", "space_group": "Cmcm", "property": "orbital make-up of the electronic states", "method": {"name": "r²SCAN, with Löwdin's projections of the states", "program": "our DFT code", "known_error": "In our tests on 61 crystals, our DFT code and VASP agreed within 0.05 eV on a centre and 1 point on a share nine times in ten, but another choice of orbitals often changes a share by 10 to 60% of itself, and typically moves a centre by 0.1 eV, or by 0.3 for an early metal's d and 0.7 for a metal's p."}, "notes": ["Our DFT code projects the states on free atoms' orbitals, made orthogonal by Löwdin's method, and our own script averages over energy, so counts and shares are approximate.", "A shell's centre is the mean energy of the middle 80% of its filled states, over all its element's atoms, and its marks are the means around their 10% and 90% points. Its count includes its share of the bonds, so a formally empty shell has one too.", "Energies are from the Fermi level, and states are counted down to −12 eV, or −17 for Zr 4d and Al 3p. A shell may have gaps between its marks, so its centre is a mean and needn't be a level. Weight in a distant band can pull a mark far out, and the centre too.", "Densities of states are of both spins, and are converged to about 5%, except beside narrow peaks and in dips. Those at the Fermi level are averaged over about 0.1 eV, so beside a steep edge they take in its tail.", "The rest of the states lies in shells that aren't named, such as most elements' outer s, or in no orbital, as between the atoms. Most metals' empty p shells aren't projected on, so their neighbours' counts and shares take in part of that weight."], "structure": {"cell": {"a": 3.405, "b": 10.762, "c": 14.184}, "sites": [["Zr", "4c", 0, 0.006, 0.25], ["Zr", "8f", 0, 0.3101, 0.5923], ["Rh", "4a", 0, 0, 0], ["Al", "4c", 0, 0.2714, 0.25], ["Al", "8f", 0, 0.4099, 0.1024]], "relaxed_in": "r²SCAN", "starting_structure": "a calculated one from the Alexandria database"}, "values": {"filled_shells": {"Zr 4d": {"electrons_per_atom": 3.0, "centre_eV": -1.66, "lower_mark_eV": -4.5, "upper_mark_eV": -0.3}, "Rh 4d": {"electrons_per_atom": 8.4, "centre_eV": -3.07, "lower_mark_eV": -4.5, "upper_mark_eV": -1.3}, "Al 3p": {"electrons_per_atom": 2.3, "centre_eV": -2.73, "lower_mark_eV": -5.8, "upper_mark_eV": -0.8}}, "states_at_the_fermi_level_per_eV_per_atom": 0.69, "mean_states_per_eV_per_atom_in_ranges_from_the_fermi_level": {"−1.5 to 0 eV": 0.82, "−0.3 to 0 eV": 0.68, "0 to 0.3 eV": 0.56, "0 to 1.5 eV": 0.56}, "shares_at_the_fermi_level_percent": {"Zr 4d": 62, "Al 3p": 15, "Rh 4d": 10, "the rest": 14}, "states_at_the_fermi_level_per_eV_per_atom_of_its_element": {"Zr 4d": 0.99, "Rh 4d": 0.47, "Al 3p": 0.24}}, "ground_state": {"method": "r²SCAN", "program": "our DFT code", "energy_above_hull_meV_per_atom": 69, "magnetic_order": "none"}, "notes_on_the_results": {"notes": ["Within 1.5 eV of the Fermi level the density of states, per eV and atom and averaged over about 0.1 eV, is highest (1.10) at −1.35 eV. It stays above half of that from −1.78 to +0.18 eV, which reaches beyond those 1.5 eV. Within 1.5 eV of the Fermi level it is lowest (0.50) at +1.45 eV."]}, "run_times": {"this_property": ["Our DFT code, r²SCAN single point with density of states (14 atoms, 363 k-points, 2,000-point k-mesh for the density of states): 1.8 min on 16 vCPUs (Intel Xeon)."]}}